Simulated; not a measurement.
{"formula": "Sc2CrSbO8", "space_group": "Cmmm", "property": "orbital make-up of the electronic states", "method": {"name": "r²SCAN+U (U = 1 eV on Cr), with Löwdin's projections of the states", "program": "our DFT code", "known_error": "In our tests on eleven compounds of Cr to Ni, VASP's U, which acts on other orbitals than our DFT code's, gave the d states 1 to 9 points more of the valence edge, in one made the lowest empty state another band's, and moved the d states' centre up by up to 0.4 eV and the anion's p down by up to 0.6 in the five where those were compared, while another choice of orbitals often changes a share by 10 to 60% of itself."}, "notes": ["Our DFT code projects the states on free atoms' orbitals, made orthogonal by Löwdin's method, and our own script averages over energy, so counts and shares are approximate.", "A shell's centre is the mean energy of the middle 80% of its filled states, over all its element's atoms, and its marks are the means around their 10% and 90% points. Its count includes its share of the bonds, so a formally empty shell has one too.", "What a shell has below the lowest energy that is counted, as in the 2s bands of N, O and F, is left out, so its count can be short.", "Energies are from the valence-band top, and states are counted down to −12 eV, or −17 for Sb 5s. A shell may have gaps between its marks, so its centre is a mean and needn't be a level. Weight in a distant band can pull a mark far out, and the centre too.", "The U lowers the filled states of the shell that it acts on and raises the empty ones, so these figures depend on its size.", "The shares of the highest filled and the lowest empty state are means over any states that are degenerate with them. Those within 0.3 eV can differ, since a flatter band nearby can outweigh that state.", "The rest of the states lies in shells that aren't named, such as most elements' outer s, or in no orbital, as between the atoms. Most metals' empty p shells aren't projected on, so their neighbours' counts and shares take in part of that weight.", "The d shell of Sc is wide enough to take in part of the neighbours' states, so its weight in the filled states can be too high.", "These states are calculated without spin–orbit coupling, which would split Sb 5p.", "The remaining notes are on the crystal's structure and ground state.", "r²SCAN+U can choose the wrong magnetic order, or give one to a crystal that really has none."], "caution": "The crystal's structure or ground state is in some doubt; see the notes after the results.", "values": {"filled_shells": {"Sc 3d": {"electrons_per_atom": 1.1, "centre_eV": -3.19, "lower_mark_eV": -5.4, "upper_mark_eV": -1.4}, "Cr 3d": {"electrons_per_atom": 3.8, "centre_eV": -3.81, "lower_mark_eV": -5.4, "upper_mark_eV": -1.4}, "Sb 5s": {"electrons_per_atom": 0.7, "centre_eV": -8.13, "lower_mark_eV": -8.3, "upper_mark_eV": -6.5}, "Sb 5p": {"electrons_per_atom": 1.0, "centre_eV": -4.94, "lower_mark_eV": -5.6, "upper_mark_eV": -2.8}, "O 2p": {"electrons_per_atom": 4.9, "centre_eV": -2.73, "lower_mark_eV": -5.2, "upper_mark_eV": -0.9}}, "shares_within_0.3_eV_of_the_valence_band_top_percent": {"O 2p": 98, "Cr 3d": 1, "the rest": 1}, "shares_within_0.3_eV_of_the_conduction_band_bottom_percent": {"Cr 3d": 55, "O 2p": 36, "Sc 3d": 4, "the rest": 4}, "shares_of_the_highest_filled_state_percent": {"O 2p": 96, "Cr 3d": 3, "the rest": 1}, "shares_of_the_lowest_empty_state_percent": {"Cr 3d": 61, "O 2p": 29, "Sc 3d": 5, "the rest": 5}, "other_spins_edge_below_the_valence_band_top_eV": 0.11, "other_spins_edge_above_the_conduction_band_bottom_eV": 1.24, "top_and_bottom_have_opposite_spins": false}, "structure": {"cell": {"a": 6.514, "b": 6.727, "c": 6.159}, "sites": [["Sc", "4k", 0, 0, 0.2486], ["Cr", "2b", 0.5, 0, 0], ["Sb", "2c", 0.5, 0, 0.5], ["O", "4g", 0.2269, 0, 0], ["O", "4h", 0.2017, 0, 0.5], ["O", "8n", 0, 0.3141, 0.2423]], "relaxed_in": "r²SCAN+U (U = 1 eV on Cr)", "starting_structure": "a calculated one from the Alexandria database"}, "ground_state": {"method": "r²SCAN+U", "program": "our DFT code", "energy_above_hull_meV_per_atom": 99, "magnetic_order": "ferromagnetic", "kind_of_order_is_decided_in_this_method": false}, "notes_on_the_results": {"notes": ["The remaining notes are on the crystal's structure and ground state.", "The magnetic order is undecided, since the lowest states are too close to rank with confidence.", "The gap depends on the order: in r²SCAN+U and on the same k-points, another state, with opposed spins and no net moment, has a gap that is 0.09 eV wider.", "The electrons with a U may settle in several states, and this is the lowest that a search found in this cell.", "In our tests on oxides of tetravalent or pentavalent Cr, so narrow a gap in r²SCAN with a U was typically a quarter of HSE06's. So it may be several times too narrow, though the only one that we could set against measurement was too wide."]}, "run_times": {"this_property": ["Our DFT code, r²SCAN+U single point with density of states (12 atoms, 180 k-points, 1,296-point k-mesh for the density of states, spin-polarised): 29 s on 16 vCPUs (AMD EPYC)."]}}